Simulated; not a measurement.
{"formula": "TlOsBr6", "space_group": "C2/c", "property": "magnetic ground state among collinear orders", "method": {"name": "r²SCAN+rVV10", "program": "dft", "known_error": "On insulators without a U in our tests, it told rightly whether a magnet has a net moment or is an antiferromagnet in 124 of 135, missed measured ordered moments by 0.4 μB on average, and gave an order to 9 of 22 that really have none. Its competing phases and elements may have used any of our builds. Put on one zero, their energies agreed within 0.13 meV per atom in nine of ten, but about one magnetic run in fifty ended in another state."}, "notes": ["The moments are spins alone, and a site's is that within a sphere whose radius is about 0.4 of its atom's shortest bond. That holds only a third to three quarters of a 4d or 5d ion's spin.", "A label such as Br1 counts that element's sites, in the structure's order.", "The values with spin–orbit coupling rest on a further run, with no atom moved and the spins started along c. All the others leave it out.", "Without a U, the gap in r²SCAN+rVV10 of a compound with moments on an open d shell can be several times too narrow.", "With spin–orbit coupling a gap in r²SCAN+rVV10 is usually too narrow, so it needn't be nearer the real one than the gap without.", "The magnetic orders were compared without spin–orbit coupling, which is strong on Os, and can change which is lowest."], "caution": "Some of these results are doubtful; see the notes after them.", "structure": {"cell": {"a": 10.113, "b": 8.607, "c": 11.22, "beta": 94.82}, "sites": [["Tl", "4e", 0, 0.5146, 0.25], ["Os", "4c", 0.25, 0.25, 0], ["Br", "8f", 0.0262, 0.1737, 0.9194], ["Br", "8f", 0.1882, 0.2066, 0.2066], ["Br", "8f", 0.1834, 0.4745, 0.5072]], "relaxed_in": "r²SCAN+rVV10", "starting_structure": "a calculated one from the Alexandria database"}, "values": {"magnetic_order": "antiferromagnetic", "kind_of_order_is_decided_in_this_method": true, "net_moment_μB_per_formula_unit": 0.0, "site_moments_μB": {"Os": [1.58, -1.58], "Br1": [0.09, -0.09], "Br2": [0.07, -0.07], "Br3": [0.06, -0.06]}, "with_spin_orbit": {"sizes_of_spin_moments_μB": {"Os": 1.5}}, "without_it_on_the_same_k_points": {"sizes_of_spin_moments_μB": {"Os": 1.58}}, "list_of_orders": [{"order": "the ground state's order (spins opposed in all of the Os–Os pairs at 6.68 Å and none at 7.09 Å)", "energy_meV_per_magnetic_atom": -44}, {"order": "spins opposed in all of the Os–Os pairs at 6.68 Å and half at 7.09 Å", "energy_meV_per_magnetic_atom": -42}, {"order": "spins opposed in all of the Os–Os pairs at 6.68 Å and all at 7.09 Å", "energy_meV_per_magnetic_atom": -39}, {"order": "spins opposed in half of the Os–Os pairs at 6.68 Å and half at 7.09 Å", "energy_meV_per_magnetic_atom": -30}, {"order": "parallel spins", "energy_meV_per_magnetic_atom": 0}]}, "ground_state": {"method": "r²SCAN+rVV10", "program": "dft", "energy_above_hull_meV_per_atom": 0}, "notes_on_the_results": {"notes": ["By their coarse meshes of k-points, the list's energies can be several meV off.", "Spins are opposed in all of the Os–Os pairs at 6.64 Å and in none at 7.07 Å. The spins form alternating (100) layers, 5.0 Å apart. With its spins parallel, the net moment is 3.00 μB per formula unit, which counts the spin outside the spheres too.", "This is the lowest state found from 14 collinear starts. The list's distances and energies, per Os, are from rougher runs with fewer k-points, on the structure relaxed from parallel spins. With the two compared states relaxed and with the full k-points, this state lies 46 meV per Os below parallel spins. The list leaves out further states, from −26 up.", "The ground state's band edges weren't searched for again with spin–orbit coupling, so its gap with that may be too wide."]}}